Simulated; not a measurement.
{"formula": "GaAsO4", "space_group": "C222_1", "property": "electronic permittivity and Born charges", "method": {"name": "HSE06 perturbation theory, with the ions held, on the structure from r²SCAN", "program": "dft", "known_error": "In our tests of HSE06 on 19 crystals without moments, the electronic permittivity was typically 2% from the measured one, and at worst 35% too low."}, "notes": ["The indices and the reflectance, at normal incidence, hold well below the gap and above the vibrations, and the polarisability is by Clausius and Mossotti's relation. A single permittivity is a mean over directions, and the single index and the reflectance follow from the mean electronic permittivity. The principal indices are listed lowest first, and the birefringence is their spread.", "Tensors have x along a and y in the plane of a and b, and a Born tensor is that of the atom at its site's listed position, with a row for each direction of the field. An element's sites are numbered in the structure's order.", "The structure's stability wasn't tested in HSE06.", "The remaining notes are on the crystal's structure and ground state.", "A real form can lie above another if it is made at high pressure or temperature. DFT can also misrank two forms, as r²SCAN puts rutile above anatase, and hcp Co above bcc.", "The gap in r²SCAN is typically 20 to 30% too narrow, by our tests."], "caution": "The crystal's structure or ground state is in some doubt; see the notes after the results.", "values": {"electronic_permittivity": 2.63, "refractive_index": 1.62, "principal_refractive_indices": [1.62, 1.623, 1.624], "birefringence": 0.003, "reflectance_below_the_gap": 0.056, "electronic_polarisability_Å3_per_formula_unit": 7.48, "electronic_permittivity_tensor": [[2.64, 0, 0], [0, 2.63, 0], [0, 0, 2.63]], "born_charges_e": [{"site": "Ga", "mean": 2.99, "tensor": [[3.06, 0, 0], [0, 3.01, -0.42], [0, 0.67, 2.91]]}, {"site": "As", "mean": 3.49, "tensor": [[3.47, 0, -0.53], [0, 3.55, 0], [0.78, 0, 3.45]]}, {"site": "O1", "mean": -1.63, "tensor": [[-1.36, 0.6, 0.44], [0.5, -1.88, -0.6], [0.24, -0.68, -1.66]]}, {"site": "O2", "mean": -1.61, "tensor": [[-1.9, -0.56, -0.5], [-0.64, -1.4, -0.4], [-0.65, -0.28, -1.52]]}]}, "structure": {"cell": {"a": 7.045, "b": 7.067, "c": 7.144}, "sites": [["Ga", "4a", 0.1755, 0, 0], ["As", "4b", 0, 0.3291, 0.25], ["O", "8c", 0.0215, 0.2025, 0.0515], ["O", "8c", 0.1922, 0.4671, 0.282]], "relaxed_in": "r²SCAN", "starting_structure": "a calculated one from the Materials Project"}, "ground_state": {"method": "r²SCAN", "program": "dft", "energy_above_hull_meV_per_atom": 13, "magnetic_order": "none"}, "notes_on_the_results": {"notes": ["The remaining notes are on the crystal's structure and ground state.", "The crystal lies 13 meV per atom above another structure of this formula, a measured one (COD 1518033) in space group P3_121."]}, "run_times": {"this_property": ["HSE06 single point (12 atoms, 16 k-points): 15 s on 16 vCPUs (AMD EPYC).", "HSE06 DFPT permittivity and Born charges with their ground state (12 atoms, 16 k-points): 3.1 min on 16 vCPUs (AMD EPYC).", "Together these used 54 vCPU-minutes."]}}